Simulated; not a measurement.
{"formula": "BaTeS3", "space_group": "Pnma", "property": "point defect", "of": {"defect": "La on Ba's site"}, "method": {"name": "r²SCAN+rVV10 supercell at one k-point, searched from several starting structures in PBEsol, corrected for its size, and set against HSE06's band edges", "program": "VASP 6.6.1, with our DFT code for the band edges and the permittivity, and pydefect 0.10.1 for the correction"}, "notes": ["Charges from +1 to −1 were calculated, in a supercell of 60 atoms whose images lie 10.2 Å apart. There, at one mean-value k-point, away from Γ, VASP relaxed 13 defect structures with PBEsol, and then, with r²SCAN+rVV10, the best at each charge that the defect held. A relaxation stops, often at its first step in the second functional, once it is predicted to gain under 4 meV more in the first or 8 meV in the second, and that gain is counted. One that runs out of steps may have up to 50 meV left. The size correction (after Kumagai and Oba) uses a static permittivity of 11.0 to 17.4 by axis.", "Where La has a partly filled d or f shell, its levels are less sure, since r²SCAN misplaces such a shell.", "This La has its usual valence at a charge of +1, so at −1 the last electrons may be trapped on the host's atoms beside it. Only the nearest neighbours are listed, so longer bonds may be left out. HSE06 often makes so wide a gap too narrow, by a few tenths of an eV or, in the widest, by over 2 eV, so levels may lie further from one edge or both than is given, and one just inside the true gap may be missed. The edges' error also passes into the formation energies of charged states, and of those with a shallow or localised carrier.", "The remaining notes are on the crystal's structure and ground state.", "The gap in r²SCAN+rVV10 is typically 20 to 30% too narrow, by our tests."], "caution": "Some of these results are doubtful; see the notes after them.", "structure": {"cell": {"a": 7.435, "b": 6.912, "c": 10.981}, "sites": [["Ba", "4c", 0.245, 0.25, 0.0869], ["Te", "4c", 0.4767, 0.25, 0.7552], ["S", "4c", 0.1309, 0.25, 0.5556], ["S", "8d", 0.1232, 0.514, 0.8416]], "relaxed_in": "r²SCAN+rVV10", "starting_structure": "a calculated one from the Materials Project"}, "values": {"host_band_gap_eV": 2.68, "stable_charges": [1, -1], "further_charges_may_be_stable": true, "transition_levels": [{"charges": "+1/-1", "above_valence_band_eV": 1.79, "below_conduction_band_eV": 0.89}], "formation_energy_with_fermi_level_at_valence_band_top_eV": {"+1": -0.43, "-1": 3.15}, "formation_energy_with_fermi_level_in_mid_gap_eV": 0.91, "growth_for_these_energies": {"favours_the_defect": "most", "chemical_potentials_from_elements_at_0_K_eV": {"La": -6.55, "Ba": -5.45}, "in_equilibrium_with": ["elemental S", "elemental Te", "solid LaS₂ from the Materials Project"]}}, "ground_state": {"method": "r²SCAN+rVV10", "program": "our DFT code", "energy_above_hull_meV_per_atom": 0, "magnetic_order": "none"}, "notes_on_the_results": {"notes": ["Aligned by the mean electrostatic potential, HSE06's valence-band top lies 0.33 eV below r²SCAN+rVV10's, and its conduction-band bottom 0.25 eV above r²SCAN+rVV10's, whose gap is 2.11 eV with the supercell's settings. These values leave out spin–orbit coupling, which narrows the ground state's gap by 0.03 eV. Unless it is said below, a deep level stays put while those edges move, so its depth changes by that edge's shift.", "The level (+1/−1) takes more than one electron at once, but there the charge 0 lies 0.06 eV higher with its electron self-trapped (and its self-interaction taken out), so near that a negative U isn't shown.", "At a charge of +1, it has 8 S at 3.02 to 3.24 Å, where Ba had 9 S at 3.27 to 3.59 Å (of which 1 S is now 3.94 Å away). At a charge of −1, it has 8 S at 2.85 to 3.26 Å, where Ba had 9 S at 3.27 to 3.59 Å (of which 1 S is now 3.90 Å away), and one S atom has moved 1.4 Å off its site.", "The following capture's numbers are only for information, and aren't settled, since one of its two states is never stable. At a charge of 0 the defect can capture a hole from the valence-band top, which frees 1.85 eV. The atoms then move, by 7.9 amu^½ Å in mass-weighted distance, and give 0.94 eV to phonons, so the emission peaks at 0.91 eV. Of that relaxation, 0.13 eV is the correction for the cell's size, mostly for the ions' polarisation beyond it. The motion and its forces are only those within the cell. By the forces that set off that motion, the phonons' mean energy is 19 meV, and so the Huang–Rhys factor is 50. That makes the band 0.31 eV wide at half its height in the cold, and 0.53 eV at 300 K. The two states' parabolas cross 0.22 eV up, which is the classical barrier to capture without light. Any error in HSE06's gap passes into these energies. This capture is at the level (+1/0), 1.85 eV above the valence-band top and 0.83 eV below the conduction-band bottom. That isn't among the levels above, since the state at a charge of 0 misses being stable by 0.06 eV where it comes nearest. In that state the electron traps itself. 38% of its orbital is on one Te, with 33% in all on two S nearby. The Te's 3 bonds to S, of 2.36 to 2.39 Å, lengthen by between 0.00 and 0.45 Å. The Te moves 0.33 Å relative to those neighbours.", "With the Fermi level at the valence-band top, the formation energy is 1.43 eV at a charge of 0. By these runs that charge is never stable.", "With the Fermi level less than 0.43 eV above the valence-band top its energy is below zero, so it would form until it had pushed the Fermi level back."], "on_the_method": {"known_error": "Twenty donors' levels were 0.15 eV from measured ones on average, but the seven deeper than 0.1 eV were 0.4 off and the worst 1.4; formation energies were 0.5 eV off for Schottky and Frenkel pairs, nearly all in halides, and a like calculation of neutral oxygen vacancies was 0.8 eV off."}}, "run_times": {"this_property": ["Our DFT code, r²SCAN single point, 2 runs (20 atoms): 11 s (24 k-points) and 19 s (72 k-points) on 4 vCPUs (AMD EPYC).", "Our DFT code, r²SCAN single point with band energies, 2 runs (20 atoms, 24 k-points): 7 s (bands at 16 k-points) and 10 s (bands at 44 k-points) on 16 vCPUs (AMD EPYC).", "Our DFT code, r²SCAN single point with band energies (20 atoms, 24 k-points, bands at 14 k-points): 16 s on 4 vCPUs (AMD EPYC).", "Our DFT code, HSE06 single point with band energies (20 atoms, 24 k-points, bands at 3 k-points): 2.4 min on 32 vCPUs (AMD EPYC).", "Our DFT code, r²SCAN single point with band energies (20 atoms, 54 k-points, bands at 4 k-points): 27 s on 4 vCPUs (AMD EPYC).", "Our DFT code, r²SCAN DFPT Γ-point phonons, permittivity and Born charges with their ground state (20 atoms, 36 k-points, 75-point k-mesh for the density and further k-points of its own for the field's response): 2.1 min on 16 vCPUs (AMD EPYC).", "Our DFT code, r²SCAN DFPT Γ-point phonons with their ground state (20 atoms, 96 k-points): 2.2 min on 16 vCPUs (AMD EPYC).", "pydefect, finite-size charge corrections, 21 runs: 2 to 4 s each on 4 vCPUs, summing to 54 s.", "Its runs, timed or not, include those on the perfect crystal, and any on an element, but not those behind its hull of competing phases."]}}